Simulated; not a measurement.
{"formula": "Sr2Pd2Zn3", "space_group": "C2/m", "property": "optical response and colour of a metal", "method": {"name": "r²SCAN", "program": "dft", "known_error": "In our tests on 21 metals, its reflectance near 633 nm missed the measured one by 4 percentage points in the median, but by 19 to 28 in copper, TiN and AuAl₂, and in an earlier test by 38 in VN."}, "notes": ["The spectrum is that of independent particles, without local fields or spin–orbit coupling. The free electrons' damping isn't calculated, but taken as 0.1 eV. The transitions between bands are smeared by 0.1 eV, and their lifetimes, which would smooth peaks and dips, are left out.", "A reflectance is a flat surface's at normal incidence, and the colour is that of its mirror reflection in daylight. They and ε are means over polarisations. The film is free-standing and has that mean ε, and the sunlight is AM1.5G. The sphere is far smaller than the wavelength, and a value for a range is a mean over photon energy.", "The lowest plasmon is taken as the first energy at which ε₁ rises through zero with an ε₂ under 2, or under 5 if that zero is sharp. The strongest peak of energy loss can lie far higher."], "values": {"unscreened_plasma_energy_of_free_electrons_eV": 4.32, "least_unscreened_plasma_energy_over_polarisations_eV": 3.49, "polarisation_of_plasmon_and_onset": "in the direction in which the crystal conducts best", "lowest_plasmon_eV": 7.56, "interband_onset_eV": null, "reflectance_percent": {"450 nm": 41, "550 nm": 59, "633 nm": 66, "650 nm": 67}, "permittivity_at_633_nm": {"ε1": -10, "ε2": 8.9}, "interband_ε2": {"0.5 eV": 61, "0.75 eV": 61, "1 eV": 43, "1.25 eV": 25, "1.5 eV": 16, "2 eV": 8.2, "3 eV": 7.5, "5 eV": 3.8}, "plasmonic_quality_−ε1/ε2_at_633_nm": 1.1, "colour_CIELAB": {"L*": 81, "a*": 0, "b*": 16, "C*": 16}, "sunlight_absorbed_by_an_opaque_piece_percent": 34, "daylight_through_a_10_nm_film_percent": 47, "width_of_hyperbolic_range_eV": 0.0, "absorption_of_a_small_sphere_in_water_um2_per_um3": {"400 to 700 nm": 30, "700 to 1350 nm": 5.7}, "mean_interband_ε2_from_800_to_2500_nm": 41}, "structure": {"cell": {"a": 10.99, "b": 4.128, "c": 7.546, "beta": 116.96}, "sites": [["Sr", "4i", 0.3656, 0, 0.2382], ["Pd", "4i", 0.3702, 0, 0.7982], ["Zn", "2a", 0, 0, 0], ["Zn", "4i", 0.1604, 0, 0.4338]], "relaxed_in": "r²SCAN", "starting_structure": "a calculated one from the Alexandria database"}, "ground_state": {"method": "r²SCAN", "program": "dft", "energy_above_hull_meV_per_atom": 3, "magnetic_order": "none"}, "notes_on_the_results": {"notes": ["The free electrons' plasma energy is 4.32 eV (4.8 along b, 4.6 at 53° from c and 3.5 at 26° from a). The plasmon is given for light polarised in the direction in which the crystal conducts best. With the transitions between bands, the lowest plasmon lies at 7.56 eV, where that polarisation's ε₁ rises through zero and ε₂, with the free electrons' part, is 1.9.", "Up to 8 eV, the mean ε₂ of the transitions between bands has a local peak of 7.5 at 3.0 eV. For light polarised in the direction in which the crystal conducts best, the ε₂ of the transitions between bands is already over 1 at 0.3 eV, the lowest energy that is looked at, so no onset is given. A clear window, in which it stays under 1 just above the plasmon, is looked for only where the plasmon lies under 5 eV.", "At 633 nm, by axis, ε is −16 + 9.3i along b, −10 + 10i at 40° from c and −3.5 + 7.1i at 13° from a. Depending on the polarisation, the reflectance runs from 50 to 80%, a contrast of 30 points.", "The absorption of a small sphere of it in water has no strong, clear peak between 0.5 and 5 eV, but rises to 110 μm² per μm³ by 5 eV. The sphere's plasmon needs ε₁ near −3.5 and a small ε₂.", "From 3.24 eV to 4.50 eV, ε₁ is negative for one polarisation and positive for another, and that is the widest of several such stretches. But to count as hyperbolic it has to be larger in size than ε₂ in both, and no such range is 0.05 eV wide. Within that stretch it comes nearest at 4.08 eV, where ε is −3.0 + 5.4i at 50° from c and 2.3 + 5.4i at 23° from a."]}, "run_times": {"this_property": ["r²SCAN single point with independent-particle optics (7 atoms, 432 k-points, 216-point k-mesh for the optics, 111 bands, k·p interpolation between the k-points): 95 s on 4 vCPUs (AMD EPYC)."]}}